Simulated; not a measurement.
{"subject": "Segregation of B as an interstitial to the coincidence interface of Al3Sc(111) with Ti-terminated TiN(111)", "series": ["Guests as interstitials at the coincidence interface of Al3Sc(111) with Ti-terminated TiN(111), in which the guest changes", "B as an interstitial at the interfaces of Al3Sc (L12), in which the other material or the faces that meet changes"], "method": "Plane-wave PAW r²SCAN, at a cutoff of 510 eV, with no spin–orbit coupling, zero-point energy or entropy. The periodic cell has 156 sites and one guest for every 0.87 nm² of the interface, 10.0 Å from its images. Its size is fixed, and its second interface, whose atoms are held, is 14.3 Å away across the Al3Sc. The learned potential PET-MAD proposed forms at the interface from 58 starts. r²SCAN relaxed 6 of those forms, mostly the likeliest to be lowest. The perfect crystal, in a cell of 108 sites, was searched likewise. Throughout, the perfect crystal included, the guest is an added atom. It may prefer another sort of site, which isn't compared here. A guest beside a vacancy wasn't tried, and a large one may lie lower there. Nor was it tried on the sites of the TiN or inside that, where it may lie lower. Relaxations ran to 0.015 eV/Å, looser than the program's default, on 4 k-points with a Gaussian smearing of 0.25 eV. Each energy is a single point on 28 k-points, at a smearing of 0.15 eV, with a search for lower electronic states, extrapolated to no smearing. In those the program solves a few k-points and interpolates to the rest, which isn't its default, and the search's trials take a coarser mesh. The other cells' meshes are about as dense. The other methods are such single points on r²SCAN's lowest structures, scaled to their own volume of Al3Sc: PBEsol (480 eV, lengths × 0.9961) and RPBE (480 eV, lengths × 1.0128). Neighbours are an element's atoms up to 1.25 times as far as its nearest. A Bader charge is left out where the program warned that the basins are ill-defined. A segregation energy is a form's energy less that of the guest's lowest form in the perfect crystal, so a negative one means that the interface binds it. Whether the guest would dissolve or precipitate isn't tested.", "known_errors": "In our tests on 6 cases at interfaces, twice the area moved the lowest segregation energy by 0.04 eV on average (8% of the mean size, and at most 0.11 eV), and the change in the work of separation by 0.07 eV on average (8% of the mean size, and at most 0.18 eV). Harder searches on other potentials found a form over 0.05 eV lower, in the bulk or at the interface, in none of 20 random cases, and on the faces in 4 of 20. None of those tests had a compound wire or SiO2. An added guest in a conducting compound has many forms. ", "lab_check": "Too few measurements could be compared to pass or fail our segregation energies at interfaces. Against the only one, a loosely measured enthalpy at Al's interface with Al₂O₃, r²SCAN bound the guest too weakly, by 57% of the measured size.", "clean_interface": {"method": "r²SCAN", "surface_cells_of_wire_and_partner": [1, 4], "angle_between_their_shortest_lattice_vectors_deg": 0.0, "wire_strain_percent": 0, "partner_principal_strains_percent": [-3.4, -3.4], "wire_thickness_A": 14.3, "partner_thickness_A": 9.7, "wire_atoms_in_a_full_layer": 12, "wire_atoms_added_at_the_interface": 0, "wires_outer_layers": [{"atoms": 12, "spacing_from_the_partners_first_layer_A": 2.33}], "pairs_across_the_interface": {"Al-N": {"shortest_A": 3.82}, "Al-Ti": {"shortest_A": 2.82, "within_3.37_A": {"pairs_per_nm2": 31.1, "mean_A": 2.82}}, "Sc-N": {"shortest_A": 4.02}, "Sc-Ti": {"shortest_A": 3.0, "within_3.96_A": {"pairs_per_nm2": 10.4, "mean_A": 3.0}}}, "work_of_separation_J_m2": 3.97, "work_of_parting_one_layer_within_the_wire_J_m2": 2.72, "found_by": "learned potentials' searches over translations and the number of the wire's formula units, with the lowest forms relaxed in r²SCAN. The orientation and termination were chosen, and the interface was kept sharp."}, "in_the_perfect_crystal": [{"form": "interstitial", "r²SCAN": {"nearest_site_of_the_clean_cell_A": 2.04, "guest_to_neighbours_A": {"Al": [2.08, 2.08, 2.08, 2.08], "Sc": [2.21, 2.21]}, "guest_Voronoi_volume_A3": 9.5, "largest_move_of_the_host_A": 0.17, "guest_Bader_charge_e": -3.5, "guest_Hirshfeld_moment_muB": 0.0}, "PBEsol": {"guest_Hirshfeld_moment_muB": 0.0}, "RPBE": {"guest_Hirshfeld_moment_muB": 0.0}}, {"form": "interstitial", "r²SCAN": {"nearest_site_of_the_clean_cell_A": 1.1, "guest_to_neighbours_A": {"Al": [2.02, 2.24, 2.25, 2.25, 2.25]}, "guest_Voronoi_volume_A3": 11.6, "largest_move_of_the_host_A": 0.92, "guest_Hirshfeld_moment_muB": 0.0, "above_the_lowest_eV": 0.64}}], "at_the_interface": [{"form": "interstitial, 0.2 Å from the plane", "such_places_per_nm2": 10.37, "r²SCAN": {"nearest_site_of_the_clean_cell_A": 1.93, "guest_to_neighbours_A": {"Al": [2.06, 2.06], "Ti": [2.16, 2.16, 2.18], "Sc": [2.17], "N": [2.64]}, "guest_Voronoi_volume_A3": 9.7, "largest_move_of_the_host_A": 0.2, "guest_Hirshfeld_moment_muB": 0.0, "segregation_energy_eV": -0.46}, "PBEsol": {"guest_Hirshfeld_moment_muB": 0.0}, "RPBE": {"guest_Hirshfeld_moment_muB": 0.0}}, {"form": "interstitial, 0.3 Å from the plane", "such_places_per_nm2": 3.46, "r²SCAN": {"nearest_site_of_the_clean_cell_A": 1.81, "guest_to_neighbours_A": {"Al": [2.06, 2.06, 2.06], "Ti": [2.21, 2.21, 2.21], "N": [2.73]}, "guest_Voronoi_volume_A3": 9.9, "largest_move_of_the_host_A": 0.26, "guest_Hirshfeld_moment_muB": 0.0, "segregation_energy_eV": -0.41}}, {"form": "interstitial, 2.8 Å from the plane", "such_places_per_nm2": 10.37, "r²SCAN": {"nearest_site_of_the_clean_cell_A": 1.11, "guest_to_neighbours_A": {"Al": [2.04, 2.23, 2.24, 2.27, 2.28], "Sc": [2.75, 2.98, 2.99, 3.09]}, "guest_Voronoi_volume_A3": 11.7, "largest_move_of_the_host_A": 0.94, "guest_Hirshfeld_moment_muB": 0.0, "segregation_energy_eV": 0.2}}, {"form": "interstitial, 4.2 Å from the plane", "such_places_per_nm2": 10.37, "r²SCAN": {"nearest_site_of_the_clean_cell_A": 1.08, "guest_to_neighbours_A": {"Al": [2.04, 2.27, 2.27, 2.27, 2.27], "Sc": [2.8, 2.91, 2.93, 2.94]}, "guest_Voronoi_volume_A3": 11.7, "largest_move_of_the_host_A": 0.96, "guest_Hirshfeld_moment_muB": 0.0, "segregation_energy_eV": 0.26}}, {"form": "interstitial, 2.5 Å from the plane", "such_places_per_nm2": 10.37, "r²SCAN": {"nearest_site_of_the_clean_cell_A": 1.96, "guest_to_neighbours_A": {"Al": [2.06, 2.06, 2.13, 2.13], "Sc": [2.18, 2.2]}, "guest_Voronoi_volume_A3": 9.7, "largest_move_of_the_host_A": 0.21, "guest_Bader_charge_e": -3.32, "guest_Hirshfeld_moment_muB": 0.0, "segregation_energy_eV": 0.33}}], "lowest_form": {"segregation_energy_eV": {"r²SCAN": -0.46, "PBEsol": -0.5, "RPBE": -0.41}, "agreement": "The methods agree on the sign. In r²SCAN, PBEsol and RPBE the interface binds the guest. They span 0.09 eV, or 18% of the largest."}, "cohesion": {"method": "The cell is parted between its two materials by 13 Å of vacuum, with a dipole correction, and relaxed. The change in the work of separation is the guest's energy on the faces less that in its lowest form at the interface (Rice and Wang's measure), so a positive one strengthens it and a negative one embrittles it. This is ideal brittle parting, with no plasticity, and it matters only as far as the guest gathers there. r²SCAN relaxed 4 of the potential's forms on the faces. The two materials stay joined at the cell's second interface.", "lab_check": "This sort missed its lab check, of the sign of a guest's effect on adhesion. With the guest in the lowest form that counted on either face, r²SCAN (in some cases r²SCAN+rVV10) had the right sign in 12 of 13 cases where it lowers a measured adhesion, and in 6 of 11 where it raises one (3 of 11 before we found values on oxides' faces unsound, and stopped counting them). With the guest kept on the wire's face those were 9 of 13 and 9 of 11. Most of the measurements are loose, and a bare face can be far more reactive than a real one.", "doubts": ["Some of these results are doubtful; see the notes after them."], "with_the_guest_on_the_face_of_the_wire": {"form": "added, 0.3 Å beyond the outermost plane of the face of Al3Sc", "r²SCAN": {"guest_to_neighbours_A": {"Al": [2.08, 2.08, 2.08], "Sc": [2.67, 3.25, 3.26, 3.26]}, "largest_move_of_the_host_A": 0.37, "guest_Bader_charge_e": -2.51, "guest_Hirshfeld_moment_muB": 0.0, "change_in_work_function_eV": 0.0, "segregation_energy_eV": -1.03}, "PBEsol": {"guest_Hirshfeld_moment_muB": 0.0}, "RPBE": {"guest_Hirshfeld_moment_muB": 0.0}, "change_in_work_of_separation_eV_per_guest": {"r²SCAN": -0.57, "PBEsol": -0.27, "RPBE": -0.35}, "at_this_coverage": {"r²SCAN": {"J_m2": -0.11, "percent_of_the_clean_work": -2.7}}, "agreement": "The methods agree on the sign. In r²SCAN, PBEsol and RPBE it lowers the work of separation of the interface. They span 0.30 eV, or 53% of the largest."}, "with_the_guest_on_the_face_of_the_other_material": {"form": "added, 1.4 Å beyond the outermost plane of the face of TiN", "r²SCAN": {"guest_to_neighbours_A": {"Ti": [2.13, 2.13, 2.13]}, "largest_move_of_the_host_A": 0.04, "guest_Bader_charge_e": -1.35, "guest_Hirshfeld_moment_muB": 0.15, "change_in_work_function_eV": 0.17, "segregation_energy_eV": -0.88}, "PBEsol": {"guest_Hirshfeld_moment_muB": 0.04}, "RPBE": {"guest_Hirshfeld_moment_muB": 0.07}, "change_in_work_of_separation_eV_per_guest": {"r²SCAN": -0.42, "PBEsol": -0.31, "RPBE": -0.35}, "at_this_coverage": {"r²SCAN": {"J_m2": -0.08, "percent_of_the_clean_work": -2.0}}, "agreement": "The methods agree on the sign. In r²SCAN, PBEsol and RPBE it lowers the work of this parting, which isn't the easiest. They span 0.11 eV, or 26% of the largest."}, "notes_on_the_results": {"doubts": ["In r²SCAN, PBEsol and RPBE, on the faces, the cell without the guest is magnetic, and the guest can change its moments.", "The clean Al3Sc parts more easily within itself, so this isn't where the joint would break, and its own atoms may also gain by staying on the other face."]}}, "structure": {"about": "The lowest form at the interface, relaxed in r²SCAN, in Å, from the guest outwards. The interface is normal to z.", "cell": [[8.669, 5.005, 0.0], [-8.669, 5.005, 0.0], [0.0, 0.0, 23.978]], "atoms": "B 0.00 0.00 0.00; Al -1.52 -0.94 -1.02; Al 0.06 1.79 -1.02; Ti -0.02 -1.65 1.39; Ti 1.42 0.84 1.39; Sc 1.52 -0.87 -1.29; Ti -1.46 0.84 1.38; N -0.01 0.01 2.64; Al -0.03 -3.35 -0.95; Al 2.89 1.70 -0.95; Al -2.92 1.69 -0.92; Ti 0.00 3.35 1.38; Ti -2.90 -1.67 1.38; Ti 2.90 -1.68 1.38; Sc -1.44 0.83 -3.42; N 2.89 0.00 2.54; N 1.45 -2.50 2.54; Al -0.02 -1.70 -3.47; Al 1.46 0.87 -3.46; N -1.46 -2.50 2.56; N 1.43 2.51 2.56; N -1.44 2.52 2.56; N -2.90 -0.01 2.56; Ti 1.45 -0.84 3.79; Ti 0.00 1.68 3.80; Ti -1.46 -0.84 3.80; Al -2.85 -3.32 -0.93; Al 1.46 4.13 -0.93; Al 4.35 -0.90 -0.94; Sc -4.33 -0.83 -1.14; Ti 1.44 -4.16 1.31; Ti 4.32 0.83 1.31; Ti -1.45 -4.14 1.37; Ti 2.87 3.32 1.37; Ti -4.33 0.84 1.37; Al -2.88 -1.67 -3.45; Al 0.01 3.33 -3.45; Al 2.94 -1.70 -3.47; Ti 2.88 1.67 3.77; Ti 0.00 -3.33 3.77; Ti -2.90 1.67 3.77; N 1.44 0.84 5.06; N 0.00 -1.67 5.06; N -1.45 0.84 5.06; Al -1.44 -4.15 -3.42; Sc 4.34 0.83 -3.40; Al 2.88 3.33 -3.43; Al -2.90 3.32 -3.43; Al -4.33 0.85 -3.43; N 4.33 2.49 2.53; N 0.00 -4.99 2.53; N 4.33 -2.50 2.54; Al 0.00 0.00 -5.80; Ti 4.34 -0.83 3.77; Ti -4.35 -0.83 3.77; Al -5.71 1.69 -0.93; N 2.89 -1.67 5.05; N 0.00 3.34 5.06; N -2.90 -1.67 5.06; Ti 5.78 -1.67 1.37; N 5.77 0.01 2.53; N -5.79 0.00 2.53; Ti 0.00 0.00 6.33; Sc -1.44 -2.51 -5.78; Sc 1.45 2.51 -5.78; Al -1.44 2.49 -5.80; Al -2.88 0.00 -5.80; Al 1.45 -2.52 -5.80; Al 2.91 0.00 -5.80; N 4.33 0.83 5.05; N 1.44 -4.17 5.05; N 2.88 3.34 5.05; N -1.45 -4.16 5.05; N -4.34 0.84 5.05; Ti 2.89 0.00 6.33; Ti 1.44 -2.50 6.33; Ti 1.44 2.51 6.33; Ti -1.45 -2.50 6.33; Ti -2.90 0.00 6.33; Ti -1.45 2.51 6.33; Ti 5.77 1.66 3.77; Ti -5.78 1.67 3.77; Sc 7.22 -0.83 -1.15; Sc -4.32 2.49 -5.78; Al 4.34 2.49 -5.79; N 1.44 -0.83 7.55; N -0.01 1.67 7.56; N -1.45 -0.82 7.56; N 5.78 -1.66 5.05; Sc -7.22 0.83 -3.40; Ti 4.33 -2.50 6.33; Ti -4.34 -2.50 6.33; Al -5.77 0.00 -5.79; Al 5.78 0.00 -5.79; Ti 7.22 -0.82 3.77; Ti -7.23 -0.82 3.77; N -2.89 1.67 7.56; N 2.89 1.67 7.56; N 0.00 -3.34 7.56; Al 0.00 1.66 -8.14; Al -1.44 -0.83 -8.14; Sc 1.45 -0.84 -8.16; Ti 5.78 0.00 6.33; Ti -5.78 0.00 6.33; N -4.34 -0.83 7.55; N 4.33 -0.82 7.56; N 2.88 -3.34 7.56; Al -2.88 1.66 -8.15; Al 0.01 -3.34 -8.14; Al 2.90 1.66 -8.14; Ti 1.44 0.83 8.72; Ti 0.00 -1.66 8.72; Ti -1.45 0.84 8.79; Al 4.34 -0.83 -8.14; Sc -4.33 -0.84 -8.16; Sc -1.44 4.17 -8.16; Ti 2.88 -1.66 8.72; Ti -0.01 3.34 8.72; Ti -2.90 -1.66 8.72; N 5.77 1.67 7.56; Ti -4.34 0.83 8.72; Ti 4.33 0.84 8.79; Ti 1.44 -4.17 8.79; Al 5.78 1.66 -8.14; Al -5.78 1.66 -8.14; Al -8.66 0.00 -5.79; N 7.22 -0.83 7.55; N -7.23 -0.82 7.56; Ti -5.78 -1.66 8.72; Ti 5.78 -1.66 8.72; Al 1.45 0.81 -10.51; Al 0.02 -1.66 -10.51; Sc -1.44 0.83 -10.52; Ti 8.66 0.00 6.33; Al -7.22 -0.83 -8.14; Al 2.87 -1.66 -10.50; Al 0.04 -0.03 11.02; Al -2.91 -1.66 -10.50; Al -0.02 3.35 -10.50; Ti 7.22 0.83 8.72; Al 2.84 -0.03 11.02; Al 1.44 -2.45 11.02; Al -2.87 3.35 -10.51; Al -4.33 0.81 -10.51; Al -1.45 2.56 11.02; Al -2.94 -0.03 11.02; Sc 4.34 0.83 -10.52; Sc 1.44 2.50 11.21; Sc -1.45 -2.50 11.21; Al -4.34 -2.45 11.02; Al -5.76 -1.66 -10.51; Sc 4.33 -2.50 11.21; Al -5.74 -0.03 11.02; Al 5.82 -0.03 11.02; Al 7.23 0.81 -10.51; Sc -7.22 0.83 -10.52; Al 8.62 -0.03 11.02"}, "run_times": ["relaxations with the learned potential PET-MAD, which propose the guest's sites, 4 runs (108 to 156 atoms): 174 to 259 s each on 16 vCPUs (AMD EPYC, Intel Xeon).", "r²SCAN relaxation, 15 runs (108 to 157 atoms): 79 to 1,645 s each on 8 vCPUs (AMD EPYC, Intel Xeon).", "r²SCAN single point, with a search for lower electronic states, in the DFT code, 3 runs (108 to 109 atoms): 355 to 1,056 s each on 8 vCPUs (AMD EPYC, Intel Xeon).", "PBEsol stresses of the perfect crystal, for its lattice, in the DFT code (4 atoms): 5 s on 16 vCPUs (AMD EPYC).", "PBEsol single point, with a search for lower electronic states, in the DFT code, 2 runs (108 to 109 atoms): 137 to 221 s each on 8 vCPUs (AMD EPYC, Intel Xeon).", "RPBE stresses of the perfect crystal, for its lattice, in the DFT code (4 atoms): 5 s on 16 vCPUs (AMD EPYC).", "RPBE single point, with a search for lower electronic states, in the DFT code, 2 runs (108 to 109 atoms): 166 to 266 s each on 8 vCPUs (AMD EPYC, Intel Xeon).", "r²SCAN single point, with a search for lower electronic states, in the DFT code, 2 runs (156 atoms): 36 to 145 s each on one H200.", "r²SCAN single point, with a search for lower electronic states, in the DFT code, 5 runs (157 atoms): 964 to 1,188 s each on 16 vCPUs (AMD EPYC 9755).", "PBEsol single point, with a search for lower electronic states, in the DFT code (157 atoms): 324 s on 16 vCPUs (Intel Xeon).", "PBEsol single point, with a search for lower electronic states, in the DFT code, 2 runs (156 atoms): 19 to 53 s each on one H200.", "RPBE single point, with a search for lower electronic states, in the DFT code (157 atoms): 302 s on 16 vCPUs (AMD EPYC).", "RPBE single point, with a search for lower electronic states, in the DFT code, 2 runs (156 atoms): 28 to 59 s each on one H200.", "r²SCAN relaxation (156 atoms): 30 s on one H200.", "r²SCAN relaxation, 5 runs (156 to 157 atoms): 455 to 2,111 s each on 16 vCPUs (AMD EPYC, Intel Xeon).", "r²SCAN single point, with a search for lower electronic states, in the DFT code, 3 runs (157 atoms): 1,525 to 4,550 s each on 32 vCPUs (AMD EPYC, Intel Xeon).", "PBEsol single point, with a search for lower electronic states, in the DFT code, 2 runs (157 atoms): 57 to 61 s each on one H100.", "RPBE single point, with a search for lower electronic states, in the DFT code, 2 runs (157 atoms): 63 to 86 s each on one H100."]}